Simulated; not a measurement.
{"film": "amorphous In–Si oxide (In:Si = 14:1)", "atoms_in_a_cell": {"In": 56, "Si": 4, "O": 92}, "method": "Plane-wave PAW calculations in our DFT code, on periodic amorphous cells of 52 to 72 metal atoms, which a learned potential quenched and r²SCAN relaxed. The other methods are single points there, and the nuclei are at rest. DD-PBE0 has 1/ε∞ of exact exchange, and HISS is a double range-separated hybrid. DD-RSH-CAM has Thomas and Fermi's range here, counting any filled outer d shells, which isn't fitted to ε(q) as the published method's is. In the gaps that share is 0.252 and that range 1.27 Å⁻¹, while for ε∞ DD-PBE0's share is 1.11 over r²SCAN's ε∞ of the cell. The structures are from the one k-point (¼, ¼, ¼), and the levels and masses from a 2×2×2 mesh that includes Γ. Permittivities are by perturbation theory, with the field on a shifted 2×2×2 mesh in r²SCAN, and at that one k-point in DD-PBE0, which lowered a hybrid's ε∞ by 1% in a cell of InGaZnO₄. The middle of the smooth cutoff is at 540 eV, or 510 in the hybrids and 570 in TASK, and the ageing's trials were at 330.", "film's_making": "The film is modelled by 6 cubic and periodic cells of 152 atoms, with no surface and no hydrogen of their own. They're fully oxidised (In at +3, Si at +4), so no cation dopes them, and they have no carriers. A learned potential cooled each from a melt, at 30 K/ps from 1,900 to 700 K, at no pressure. Its cations began mixed at random, and cells so small can't show whether they would separate. 1 more of this film's cells was dropped for beginning to crystallise. r²SCAN relaxed the cells to zero pressure, though a cube keeps a shear stress, mostly of 1 to 2 GPa, and aged them: it put a vacancy (neutral, and +2) or a proton at each O, or a hydride beside each metal atom, relaxed, undid that and relaxed again, and kept forms that were over 0.04 eV lower with no O–O or metal–metal bond. A wider search can still find lower ones. A sputtered or ALD film isn't made so, and its structure may differ.", "definitions": "The gap is from the highest filled level to the lowest empty one. The former is a localised tail state, so it isn't a Tauc gap. An edge's zero is the electrostatic potential within 0.5 Å of the O nuclei, less the free atom's, as a mean. It depends on the PAW datasets, so only changes between films in one method mean anything. Those aren't band offsets, since the zero moves with O's neighbours, as a core level does. The mass is the mean of three at the conduction band's minimum, with no carriers. The ions' part is harmonic and at fixed strain, and one soft mode can raise it greatly, so a film's is its cells' median. A metal atom is bonded to each O within 2.65 Å for In and 2.15 Å for Si. The number of atoms that a state is spread over is the inverse of the sum of their shares' squares. Bragg strength is the mean of the three largest |⟨exp(ik·r)⟩|², and crystal-like atoms are counted by Steinhardt's q₆, each for the more ordered of the cations and the anions. A cell that passed 0.35 or 25% was dropped.", "known_errors": "The following tests are of the same methods in amorphous In–Ga–Zn oxides, and not in this film. In one cell of InGaZnO₄, Γ alone gave gaps within 0.05 eV (1.1%) of this mesh's in r²SCAN, TASK, HSE06, PBE0, DD-RSH-CAM and G₀W₀, and finer meshes raised r²SCAN's ε∞ by 0.4%. G₀W₀'s gap there, at Γ, was 21% wider from HSE06 than from r²SCAN. Before any ageing, eight cells of InGaZnO₄ that were three times as large had mean gaps at Γ 11 ± 4% narrower in r²SCAN and 7 ± 2% in HSE06 than eight of 168 atoms (with standard errors). So the gap isn't converged in size, probably since a larger cell holds a deeper tail state. In r²SCAN those cells were 1.3 ± 0.8% denser, and their mean bonds 0.1 to 0.2% longer. For ten cells drawn at random across the films, r²SCAN in VASP (at 600 eV, with its own PAW datasets) gave gaps at Γ 1.2 to 2.7% narrower than our DFT code's, and pressures of 0.8 to 1.1 GPa, which our DFT code's stiffnesses turn into 0.8 to 1.2% more volume. With harder datasets, at 750 eV and Γ alone, one of them had −0.6 GPa.", "lab_check": "Measured amorphous oxides with Sn, Si or Mg were compared with the nearest of our films, or with a mean of two. Films with W, Al, Hf or any other added cation weren't checked, nor were any masses, edges or permittivities. Four densities, of In–Si and In–Sn oxides, were 7.2% off in r²SCAN (root mean square), and their changes by 60% of the measured ones, which misses our bars of 5 and 50%. In–Si's three were 5 to 9% too high and In–Sn's 4% too low, but they were measured in different ways. With no bar set, ours were 16 and 21% denser than an ALD Sn–Zn oxide and SnO₂ from solution. The peaks of nine In–O, Sn–O and Zn–O bond lengths were 0.8% off (root mean square), within our bar of 2%. Against six measured gaps of oxides with Sn or Mg, HSE06's were 17 to 45% too narrow (31% on average), which misses our bar of 15%, r²SCAN's 63% and TASK's 36%, while DD-RSH-CAM's were on average 18% too wide. HISS's and DD-PBE0's were 12 and 15% off, either way (root mean squares). No method gave the changes from film to film better than guessing none, though the papers' ways of reading a gap differ by about as much as their films do. A measured gap is an extrapolated onset, which leaves out the tail states that set these.", "cell": 5, "structure_in_r²SCAN": {"cube's_side_Å": 12.6699, "positions_Å": ["In 12.579 0.520 12.398", "In 1.488 11.049 1.705", "In 10.037 1.218 10.701", "In 3.378 3.098 7.764", "In 8.148 7.948 8.936", "In 10.887 3.777 0.009", "In 1.224 1.720 9.794", "In 3.349 11.553 11.796", "In 3.884 6.608 6.969", "In 12.395 7.973 1.876", "In 8.355 10.851 3.652", "In 9.569 9.608 6.510", "In 12.036 8.488 8.471", "In 11.457 2.689 7.341", "In 6.434 8.115 4.170", "In 3.220 6.348 3.053", "In 5.557 9.383 10.688", "In 2.989 7.549 0.200", "In 5.811 9.632 7.263", "In 9.008 0.586 5.497", "In 6.484 4.951 9.923", "In 1.631 0.440 6.229", "In 7.401 12.020 8.620", "In 7.956 9.076 0.856", "In 9.819 1.748 2.191", "In 5.126 4.427 0.292", "In 3.321 4.834 10.350", "In 5.586 0.319 5.610", "In 0.517 1.306 3.233", "In 0.447 7.442 5.083", "In 5.231 3.821 5.030", "In 9.645 4.384 9.607", "In 6.989 12.110 12.158", "In 3.338 9.080 4.744", "In 2.291 7.891 9.902", "In 11.665 11.861 8.625", "In 6.518 2.328 8.172", "In 12.546 9.879 11.752", "In 8.650 3.758 4.941", "In 10.333 6.341 6.641", "In 9.492 10.617 10.837", "In 0.537 5.297 8.274", "In 10.651 11.167 1.432", "In 1.743 4.123 5.078", "In 6.665 2.345 2.582", "In 8.079 5.383 1.991", "In 12.184 10.592 5.110", "In 3.443 2.321 2.835", "In 9.563 6.945 11.709", "In 11.491 4.716 3.117", "In 0.010 6.405 11.732", "In 4.680 1.778 11.065", "In 4.965 9.952 1.851", "In 1.616 3.782 0.248", "In 9.648 7.837 3.704", "In 3.927 12.362 8.717", "Si 2.240 9.774 7.399", "Si 3.485 11.968 3.606", "Si 6.725 5.835 6.770", "Si 7.729 2.655 12.261", "O 10.764 8.054 5.441", "O 6.112 8.415 8.935", "O 6.332 2.972 11.442", "O 3.550 4.369 3.756", "O 7.941 10.046 7.752", "O 9.068 3.377 11.590", "O 5.705 0.781 9.385", "O 8.446 1.975 3.839", "O 6.897 9.615 2.606", "O 4.933 2.708 1.478", "O 11.525 2.558 3.216", "O 1.513 9.473 5.963", "O 9.636 12.183 9.377", "O 3.616 8.841 7.386", "O 8.345 6.102 10.078", "O 10.047 8.025 8.057", "O 11.090 11.491 12.088", "O 10.988 6.702 2.593", "O 1.300 11.560 12.227", "O 5.714 6.584 5.673", "O 5.481 11.680 7.388", "O 10.766 1.649 0.139", "O 8.291 7.048 0.637", "O 3.210 10.087 0.737", "O 1.361 9.268 8.668", "O 9.633 9.508 2.346", "O 11.519 10.001 9.909", "O 2.617 0.279 2.616", "O 12.666 9.008 3.800", "O 10.740 2.598 9.355", "O 3.483 4.578 6.352", "O 12.303 0.405 10.222", "O 10.859 5.329 11.191", "O 5.716 5.794 8.045", "O 9.799 4.092 1.863", "O 8.627 10.964 0.171", "O 5.209 1.874 4.062", "O 12.567 12.561 1.781", "O 10.947 4.864 7.989", "O 0.555 3.776 6.798", "O 4.109 6.023 1.207", "O 9.865 2.383 6.096", "O 2.954 0.638 10.500", "O 12.620 6.920 7.004", "O 2.735 6.214 8.688", "O 6.919 4.208 3.567", "O 10.030 11.322 5.241", "O 12.497 4.880 0.760", "O 7.319 12.213 4.807", "O 7.685 0.840 7.210", "O 10.111 5.188 4.848", "O 7.219 4.146 0.618", "O 3.464 3.357 11.932", "O 5.300 9.472 5.311", "O 9.591 12.383 2.674", "O 6.072 9.758 0.011", "O 1.741 7.380 1.900", "O 0.444 12.351 4.691", "O 7.203 10.963 10.385", "O 5.096 5.612 11.201", "O 3.944 8.087 11.114", "O 5.042 0.056 12.338", "O 0.543 5.508 4.116", "O 4.710 3.420 9.320", "O 7.890 1.731 1.010", "O 11.642 10.286 7.174", "O 1.772 3.717 9.256", "O 1.994 5.694 11.801", "O 2.536 1.257 7.950", "O 0.593 2.404 11.739", "O 6.990 4.297 6.240", "O 11.370 7.895 12.460", "O 4.941 11.696 3.000", "O 4.467 8.177 3.097", "O 12.446 0.771 7.423", "O 8.782 8.688 10.866", "O 5.079 2.216 6.652", "O 8.041 1.107 11.337", "O 1.900 2.079 4.749", "O 3.561 12.438 5.158", "O 1.602 2.820 2.061", "O 1.280 8.346 11.719", "O 7.868 6.817 3.425", "O 2.597 10.575 3.492", "O 0.212 6.867 9.670", "O 4.054 10.705 10.038", "O 12.459 9.927 1.244", "O 7.776 3.711 8.913", "O 2.417 11.370 7.513", "O 2.691 7.081 5.089", "O 8.252 9.091 4.917", "O 8.110 6.607 7.050"], "greatest_shear_stress_from_being_held_cubic_GPa": 2.2}, "network_in_r²SCAN": {"percent_of_atoms_by_their_number_of_bonds": {"In": {"5": 46, "6": 54}, "Si": {"4": 75, "5": 25}, "O": {"2": 1, "3": 43, "4": 54, "5": 1}}, "bonds'_quartiles_Å": {"In–O": [2.105, 2.16, 2.233], "Si–O": [1.625, 1.648, 1.663]}, "percent_of_linked_polyhedra_that_share": {"a corner": 68, "an edge": 32, "a face": 0}, "radius_of_a_cell's_widest_void_to_the_nuclei_Å": 2.5, "Bragg_strength": 0.22, "percent_of_crystal-like_atoms": 5, "mean_Bader_charges_e": {"In": 1.94, "Si": 3.3, "O": -1.32}}, "edge_states_in_HSE06": {"highest_filled": {"atoms_that_it_is_spread_over": 7, "percent_on": {"In": 5, "Si": 0, "O": 95}}, "lowest_empty": {"atoms_that_it_is_spread_over": 137, "percent_on": {"In": 47, "Si": 1, "O": 53}}}, "warnings_on_these_values": ["permittivities: soft_polar_mode", "DD-PBE0's ε∞: coarse_field_mesh"], "values": {"gap, in eV": {"r²SCAN": 1.09, "TASK": 2.0, "HSE06": 2.08, "HISS": 3.02, "DD-PBE0": 2.79, "DD-RSH-CAM": 3.52}, "valence edge against a reference at the O atoms, in eV": {"r²SCAN": -10.37, "TASK": -10.91, "HSE06": -11.12, "HISS": -12.18, "DD-PBE0": -11.55, "DD-RSH-CAM": -12.31}, "conduction edge against a reference at the O atoms, in eV": {"r²SCAN": -9.29, "TASK": -8.91, "HSE06": -9.04, "HISS": -9.16, "DD-PBE0": -8.76, "DD-RSH-CAM": -8.79}, "electron's effective mass, in m₀": {"r²SCAN": 0.207, "TASK": 0.257, "HSE06": 0.229}, "optical permittivity ε∞": {"r²SCAN": 4.34, "DD-PBE0": 3.91}, "ions' part of the static permittivity": {"r²SCAN": 10.4}, "density, in g/cm³": {"r²SCAN": 6.54}, "mean In–O bond, in Å": {"r²SCAN": 2.185}, "mean Si–O bond, in Å": {"r²SCAN": 1.667}, "mean number of bonds of In": {"r²SCAN": 5.54}, "mean number of bonds of Si": {"r²SCAN": 4.25}, "mean number of bonds of O": {"r²SCAN": 3.55}}, "ageing_in_r²SCAN": {"trials": 731, "distinct_lower_forms_found,_summed_over_their_rounds": 9, "lower_forms_taken": 2, "each_cell's_fall_in_energy_eV": [0.48], "like_trials_afterwards_at_random_sites": 24, "falls_of_over_0.04_eV_in_those": []}, "note_on_the_runs": "A run of the ageing, or of its test, holds up to about 50 relaxations, of which only the longest gives the steps and atoms below. A figure in a warning there is one run's.", "run_times": ["anneals by molecular dynamics, and relaxations with a learned potential, and not DFT, 3 runs (152 atoms): 90 to 925 s each on one shared H100.", "r²SCAN relaxation of the atoms and the volume, in our DFT code, 3 runs (152 atoms): 34 to 52 s each on 16 vCPUs (AMD EPYC).", "rough r²SCAN relaxations that age the cell, in our DFT code, 244 runs (151 to 153 atoms): 201 to 1,567 s each on 8 vCPUs (AMD EPYC, Intel Xeon).", "r²SCAN relaxations of the ageing's lower forms, in our DFT code, 2 runs (152 atoms): 42 to 61 s each on 16 vCPUs (AMD EPYC).", "permittivities by perturbation theory, in r²SCAN and then DD-PBE0, in our DFT code (152 atoms): 69 s on one H100.", "single points in r²SCAN, TASK, HSE06, HISS, DD-PBE0, DD-RSH-CAM, with the search for lower states, in our DFT code (152 atoms): 2,730 s on 32 vCPUs (AMD EPYC).", "effective masses by perturbation theory, in r²SCAN, TASK and HSE06, in our DFT code (152 atoms): 503 s on 32 vCPUs (Intel Xeon).", "r²SCAN relaxations that test the cell's ageing, in our DFT code (153 atoms): 999 s on 16 vCPUs (AMD EPYC)."]}